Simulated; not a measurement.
{"formula": "Ba2CuZnFe2F14", "space_group": "C2/c", "property": "Bader charges", "method": {"name": "r²SCAN+U (U = 3 eV on Cu and 2.5 eV on Fe), with Bader's analysis of the density", "program": "our DFT code", "known_error": "In our tests on over 100 crystals, our DFT code's and VASP's mean charges of an element differed by 0.01 e in the median, and by about 0.3 e at most, in perchlorates, where our DFT code's match a calculation with all the electrons."}, "notes": ["A Bader charge is not an oxidation state: in a salt it's usually smaller, and in an alloy it also counts how the atoms share the space.", "Our own script averages the atoms' charges, and gives any maximum of the density on a bond between two like atoms of a non-metal or metalloid to those atoms.", "The remaining notes are on the crystal's structure and ground state.", "In our tests on five chlorides and bromides, the gap in r²SCAN with a U was up to 1.5 eV too narrow. We have tested no fluoride, whose gap may be several eV too narrow.", "r²SCAN+U can choose the wrong magnetic order, or give one to a crystal that really has none.", "Where Cu is beyond divalent, the gap and the moments can be false: r²SCAN with a U gave both to LaCuO₃, whose films are paramagnetic metals (Wang et al., arXiv:2504.07369, 2025)."], "caution": "The crystal's structure or ground state is in some doubt; see the notes after the results.", "structure": {"cell": {"a": 13.966, "b": 5.196, "c": 14.472, "beta": 91.09}, "sites": [["Ba", "8f", 0.1873, 0.4325, 0.1196], ["Cu", "4a", 0, 0, 0], ["Zn", "4e", 0, 0.9464, 0.25], ["Fe", "8f", 0.1172, 0.4858, 0.3728], ["F", "8f", 0.0061, 0.3838, 0.6637], ["F", "8f", 0.0494, 0.0709, 0.1215], ["F", "8f", 0.0763, 0.3116, 0.4854], ["F", "8f", 0.1108, 0.192, 0.2899], ["F", "8f", 0.1343, 0.2105, 0.953], ["F", "8f", 0.1714, 0.3069, 0.7752], ["F", "8f", 0.2536, 0.0918, 0.589]], "relaxed_in": "r²SCAN+U (U = 3 eV on Cu and 2.5 eV on Fe)", "starting_structure": "a calculated one from the Materials Project"}, "values": {"mean_charges_e": {"Ba": 1.76, "Cu": 1.45, "Zn": 1.55, "Fe": 2.13, "F": -0.77}, "mean_basin_volumes_Å3": {"Ba": 22.9, "Cu": 9.0, "Zn": 9.2, "Fe": 7.2, "F": 13.2}}, "ground_state": {"method": "r²SCAN+U", "program": "our DFT code", "energy_above_hull_meV_per_atom": 18, "magnetic_order": "ferrimagnetic", "kind_of_order_is_decided_in_this_method": false}, "notes_on_the_results": {"notes": ["The remaining notes are on the crystal's structure and ground state.", "The magnetic order is undecided, since the lowest states are too close to rank with confidence."]}, "run_times": {"this_property": ["Our DFT code, r²SCAN+U single point with Bader charges (40 atoms, 80 k-points, spin-polarised): 2.1 min on 16 vCPUs (AMD EPYC)."]}}